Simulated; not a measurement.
{"formula": "KCrP2Se2S5", "space_group": "C2", "property": "magnetic ordering temperature, exchange couplings and magnons", "method": {"name": "r²SCAN+rVV10 fit to collinear orders' energies, with a classical Monte Carlo", "program": "The DFT code and UppASD 6.0.2", "known_error": "On insulators in our tests, it came within a quarter of the measured ordering temperature for 8 of 17, and was mostly too high."}, "notes": ["The couplings are from the energies of collinear orders, with the relaxed crystal held. 10 runs were made, in cells of up to 22 atoms. The k-meshes have 20 to 24 points.", "The magnons are from linear spin-wave theory without anisotropy.", "The Curie–Weiss temperature is much rougher than an ordering temperature, and can have the wrong sign where couplings compete.", "A coupling's neighbours are the number of such pairs that an atom of its first site has, on average.", "With the same couplings, quantum spins S would have mean-field and Curie–Weiss temperatures (S + 1)/S times as large as these classical ones.", "For Cr, Mn, Fe and Ni, r²SCAN's couplings are about 1.2 to 2.2 times too strong (judging by Alaei et al., arXiv:2504.15764). Classical spins order too low, which partly hides that in the temperature.", "The remaining notes are on the crystal's structure and ground state.", "Without a U, the gap in r²SCAN+rVV10 of a compound with moments on an open d shell can be several times too narrow.", "r²SCAN+rVV10 can choose the wrong magnetic order, or give one to a crystal that really has none."], "caution": "Some of these results are doubtful; see the notes after them.", "structure": {"cell": {"a": 8.67, "b": 9.684, "c": 6.372, "beta": 100.77}, "sites": [["K", "2a", 0, 0, 0], ["Cr", "2b", 0, 0.4454, 0.5], ["P", "4c", 0.2027, 0.7879, 0.5789], ["Se", "4c", 0.1894, 0.2675, 0.7024], ["S", "2b", 0, 0.9179, 0.5], ["S", "4c", 0.1532, 0.4162, 0.2241], ["S", "4c", 0.1534, 0.6164, 0.7331]], "relaxed_in": "r²SCAN+rVV10", "starting_structure": "a calculated one from the Open Quantum Materials Database"}, "values": {"neel_temperature_K": 13, "mean_field_temperature_K": 22, "curie_weiss_temperature_K": -26, "model_keeps_the_order": true, "magnon_bandwidth_meV": 4.9, "fastest_magnon_speed_km_per_s": 3.0, "slowest_magnon_speed_km_per_s": 1.1, "mean_spins_with_what_they_induce_μB": {"Cr": 3.0}, "chief_couplings": [{"pair": "Cr–Cr", "distance_Å": 6.37, "neighbours": 2, "spins": "parallel", "J_meV": 0.29}, {"pair": "Cr–Cr", "distance_Å": 6.5, "neighbours": 4, "spins": "opposed", "J_meV": -1.55}, {"pair": "Cr–Cr", "distance_Å": 8.67, "neighbours": 2, "spins": "parallel", "J_meV": -0.58}]}, "ground_state": {"method": "r²SCAN+rVV10", "program": "dft", "energy_above_hull_meV_per_atom": 2, "magnetic_order": "antiferromagnetic"}, "notes_on_the_results": {"notes": ["They are fitted to E = −Σ J e·e over pairs of unit vectors, so a positive J favours parallel spins. There are 4 couplings, out to 8.7 Å, which take in those of longer bonds. Of the couplings, 1 is too small to tell from none, and taken as none. The fit misses the energies by 0.11 meV per spin, where those energies span 6.7 meV per spin. So large a misfit could hide weak couplings that matter, so the results are rough.", "All of one atom's couplings add up to: Cr +5.61 meV. In such a sum each counts as positive where it favours this order. In the model, parallel spins lie 6.2 meV per spin above this order, with the structure held.", "In the model this order is stable against every small turn, so no spiral, canting or other order lies lower."]}, "run_times": {"this_property": ["r²SCAN+rVV10 single point, 10 runs (22 atoms, spin-polarised): from 18 s (20 k-points) to 40 s (24 k-points) on 16 vCPUs (Intel Xeon), summing to 3.9 min.", "UppASD, classical Heisenberg Monte Carlo temperature scan with the model's ground state and spin waves (2 spins and 8 couplings per cell, supercells of some thousands of spins): 18 s on 16 vCPUs (AMD EPYC).", "Together these used 68 vCPU-minutes."]}}